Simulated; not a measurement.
{"material": "amorphous SiO₂/largely crystalline HfO₂ with an oxide layer of 50% La and 50% Pr", "family": "dipole layers between amorphous silica and largely crystalline hafnia", "design": {"dopant": "Pr", "codopant": "La", "share": 50}, "added_cations_1e14_per_cm2": {"La": 3.63, "Pr": 3.63}, "method": "Learned potentials made this structure. NEP89 quenched the two films, and PET-MAD relaxed them, and then, with every mass set to 25 u, melted the middle of the stack at 5000 K, held it at 3200 K for 4.5 ps, cooled it to 1400 K in 9 ps and then to 100 K, and relaxed it. r²SCAN in our DFT code at 500 eV (PAW, Γ point, dipole correction) then relaxed it for up to 12 steps, towards 0.12 eV/Å. Atoms tagged 0 stayed where the potentials put them, and those tagged 2 moved as one body. The undoped stacks' and crystalline oxides' values were calculated beforehand in our DFT code, with the same PAW files. A threshold shift is the vacuum step of a blank, which is the same stack with a layer of HfO₂, less this stack's. The learned potential is poor for open 4f shells, so it melted La in place of Pr, and only the DFT relaxation tells the two apart. There Pr is trivalent, with its 4f electrons held in the core, so their levels are left out of the gap.", "check_against_measurements": "This method missed its check: for six elements, differences between mean shifts were 0.32 V off, where 0.25 was allowed and predicting no change gives 0.44. That supports a large change's direction, and not its size. The other quantities are unchecked. No measured shift was compared for Pr.", "limits": "There is no silicon channel, gate metal or fixed charge, and the layer was put at the interface by hand. The potentials have no explicit long-range electrostatics. PET-MAD's energies favour large dipoles more than r²SCAN's do, so it probably exaggerates differences between layers. The slab's free faces can set its gap. The melt's height is fixed by an assumed volume for each oxide, which the added thickness mostly repeats.", "note": "This is one small glass. Its step scatters from glass to glass by 0.6 to 1.2 V, depending on the layer, so only the mean of many is a prediction. A state's shares are as our DFT code divides it among the atoms, and another division would give other shares.", "caution": "Some of these results are doubtful; see the notes after them.", "zero_of_the_shifts": "The blank only adds HfO₂ to HfO₂, which should shift nothing, yet its vacuum step lies 0.26 ± 0.05 V from that of the stack with no layer, for an unknown cause. So the zero of these shifts is unsure by about that much, and those from the blank were mostly more negative than the measured ones.", "threshold_shift_of_all_cells_V": {"mean": -0.665, "standard_error": 0.074, "cells": 126, "mean_from_the_stack_with_no_layer": -0.4}, "r2SCAN": {"vacuum_step_hafnia_less_silica_eV": -0.633, "slab_gap_eV": 4.303, "highest_filled_state_shares": {"O": 0.95, "Si": 0.0, "Hf": 0.05, "La": 0.0, "Pr": 0.0}, "lowest_empty_state_shares": {"O": 0.45, "Si": 0.03, "Hf": 0.18, "La": 0.3, "Pr": 0.04}, "threshold_shift_V": -1.012, "largest_force_left_eV_per_angstrom": 0.076, "dopants": {"La": {"effective_coordination_number": 5.26, "oxygen_bond_angstrom": 2.448, "share_of_its_oxygens_on_Si": 0.24, "share_of_its_oxygens_on_Hf": 0.65}, "Pr": {"effective_coordination_number": 5.74, "oxygen_bond_angstrom": 2.446, "share_of_its_oxygens_on_Si": 0.45, "share_of_its_oxygens_on_Hf": 0.6}}, "Si_O_Si_bridges": 43, "oxygens_on_one_Si": 10, "O_O_bonds": 0}, "structure_from_the_learned_potentials": {"cell_angstrom": [10.5, 10.5, 29.0], "elements": "O Si Si O O Si Si O O Si O O Si O O O O O Si O O O O O O O O O Si O O Si O O O Si Si O O O Si O O O Si O O Si O O Si Si Si O Si O O O O Si O O Si Si Si O Si Si O O O O O O Hf O Hf Hf O O O O Hf Hf O Hf O O O O O O Hf Hf O O Hf Hf O O Hf O O Hf Hf O O O O Hf Hf O O Hf O O Hf O O O O O Hf O O Hf O Hf O Hf O O O O Hf O O O Hf O O O O Hf La La O O O La Pr O O La O O O O O Pr Pr O O Pr", "tags": "01110100000101101000111101010101000000001111011110100011100101011101100111221122212122111222121122112212222111121121112212121211122222121122112111111111111111111111", "positions_angstrom": [[0.079, 10.281, 7.491], [0.244, 4.501, 13.542], [7.656, 5.195, 10.762], [1.03, 3.631, 9.651], [1.404, 2.57, 7.287], [6.695, 2.983, 8.954], [5.028, 10.358, 6.855], [2.867, 2.865, 5.177], [10.083, 4.404, 7.511], [9.795, 4.608, 5.899], [2.537, 8.238, 8.259], [9.757, 3.503, 14.37], [1.362, 2.436, 5.666], [10.167, 10.435, 12.174], [4.198, 1.206, 10.281], [9.0, 10.304, 5.332], [8.451, 6.487, 10.108], [5.268, 10.115, 8.434], [1.043, 3.939, 8.087], [8.203, 4.44, 5.548], [8.556, 9.145, 9.08], [6.106, 5.71, 11.084], [1.513, 1.349, 11.001], [0.67, 9.416, 9.781], [4.459, 1.349, 6.552], [1.993, 8.838, 12.128], [0.972, 0.906, 5.275], [6.263, 7.756, 9.596], [0.024, 10.211, 5.854], [4.067, 7.618, 11.047], [4.045, 9.175, 6.322], [4.55, 2.721, 10.861], [6.815, 3.069, 7.331], [0.403, 8.743, 5.332], [2.076, 5.134, 7.692], [9.358, 0.05, 8.543], [3.682, 5.298, 7.914], [0.218, 3.483, 5.139], [10.279, 6.094, 5.449], [7.656, 1.917, 5.212], [5.152, 6.714, 10.225], [2.4, 6.271, 12.527], [0.672, 3.634, 12.21], [3.12, 3.385, 11.262], [0.621, 7.326, 6.072], [4.156, 5.71, 9.405], [5.262, 3.434, 9.601], [5.562, 0.353, 9.861], [5.797, 10.07, 11.254], [2.228, 7.192, 5.862], [2.469, 7.459, 11.44], [4.264, 2.882, 6.023], [7.805, 0.562, 6.077], [8.265, 0.832, 7.622], [0.318, 0.218, 10.768], [6.761, 1.461, 9.607], [7.744, 4.003, 9.627], [6.435, 10.212, 6.073], [4.238, 3.925, 7.28], [2.374, 6.289, 14.172], [4.31, 6.599, 7.16], [1.445, 7.048, 10.207], [3.308, 7.849, 6.871], [1.55, 3.003, 11.035], [1.098, 8.041, 8.945], [9.763, 0.997, 9.774], [7.058, 3.302, 5.76], [7.842, 8.028, 10.074], [1.528, 7.605, 14.635], [5.545, 3.432, 5.144], [0.199, 7.421, 7.657], [8.109, 4.53, 12.14], [0.189, 10.182, 15.236], [8.006, 8.508, 11.619], [4.281, 3.75, 22.335], [0.4, 3.753, 23.81], [3.23, 6.951, 18.716], [6.646, 9.248, 13.029], [5.697, 5.505, 21.853], [3.167, 5.5, 22.047], [2.841, 0.249, 23.858], [6.974, 3.732, 19.505], [6.945, 1.999, 23.436], [0.274, 5.618, 19.622], [8.418, 5.5, 22.048], [6.946, 8.998, 23.436], [6.973, 0.322, 19.389], [9.384, 7.842, 15.748], [10.143, 3.703, 20.071], [8.091, 7.248, 23.86], [5.65, 3.753, 23.808], [5.694, 2.003, 21.85], [3.503, 3.695, 18.284], [1.696, 8.998, 23.437], [7.033, 7.153, 19.3], [2.069, 2.23, 18.54], [1.696, 5.499, 23.438], [4.283, 7.25, 22.337], [4.434, 9.002, 18.264], [7.73, 0.049, 14.031], [1.696, 1.999, 23.436], [0.4, 0.253, 23.809], [10.134, 8.937, 17.876], [9.533, 3.75, 22.336], [9.532, 7.252, 22.336], [0.399, 7.254, 23.812], [0.445, 2.004, 21.852], [10.035, 1.546, 17.65], [1.599, 7.481, 19.67], [8.405, 7.273, 17.545], [5.989, 5.442, 19.755], [3.168, 8.999, 22.048], [9.726, 5.843, 17.992], [0.266, 1.823, 19.498], [8.091, 0.249, 23.858], [7.035, 6.319, 16.512], [6.027, 9.045, 19.511], [4.47, 3.746, 20.194], [2.841, 7.247, 23.86], [3.167, 2.002, 22.047], [4.885, 9.448, 14.006], [8.418, 9.0, 22.048], [1.059, 8.704, 16.362], [2.842, 3.749, 23.861], [9.65, 7.294, 20.25], [9.532, 0.251, 22.335], [4.528, 0.224, 20.237], [5.986, 2.0, 19.784], [9.674, 0.248, 20.225], [4.281, 0.251, 22.335], [5.649, 0.254, 23.808], [0.447, 5.504, 21.853], [8.418, 2.001, 22.046], [5.649, 7.253, 23.811], [0.253, 9.022, 19.818], [0.446, 9.003, 21.852], [4.676, 1.903, 18.228], [7.111, 8.98, 17.438], [6.946, 5.499, 23.437], [5.696, 9.003, 21.853], [4.586, 7.208, 20.229], [2.882, 1.747, 14.082], [8.092, 3.749, 23.86], [3.307, 0.333, 18.571], [7.828, 2.355, 13.016], [7.981, 5.552, 14.542], [6.681, 3.496, 14.512], [2.302, 10.322, 16.844], [10.069, 5.96, 13.352], [8.643, 10.487, 16.552], [10.081, 8.478, 13.377], [1.664, 10.494, 19.637], [4.674, 5.492, 18.167], [1.387, 1.858, 15.896], [2.118, 5.131, 18.816], [3.89, 6.132, 14.707], [6.86, 7.583, 14.055], [1.64, 4.806, 14.413], [3.265, 3.399, 16.342], [4.318, 3.648, 14.33], [3.443, 0.125, 12.652], [5.39, 2.545, 12.221], [2.677, 7.58, 16.941], [5.206, 7.834, 15.881]]}, "structure_after_r2SCAN": {"cell_angstrom": [10.5, 10.5, 29.0], "elements": "O Si Si O O Si Si O O Si O O Si O O O O O Si O O O O O O O O O Si O O Si O O O Si Si O O O Si O O O Si O O Si O O Si Si Si O Si O O O O Si O O Si Si Si O Si Si O O O O O O Hf O Hf Hf O O O O Hf Hf O Hf O O O O O O Hf Hf O O Hf Hf O O Hf O O Hf Hf O O O O Hf Hf O O Hf O O Hf O O O O O Hf O O Hf O Hf O Hf O O O O Hf O O O Hf O O O O Hf La La O O O La Pr O O La O O O O O Pr Pr O O Pr", "tags": "01110100000101101000111101010101000000001111011110100011100101011101100111221122212122111222121122112212222111121121112212121211122222121122112111111111111111111111", "positions_angstrom": [[0.079, 10.281, 7.491], [0.331, 4.354, 13.451], [7.707, 5.156, 10.712], [1.078, 3.587, 9.636], [1.404, 2.57, 7.287], [6.71, 2.956, 8.943], [5.028, 10.358, 6.855], [2.867, 2.865, 5.177], [10.083, 4.404, 7.511], [9.795, 4.608, 5.899], [2.537, 8.238, 8.259], [9.835, 3.378, 14.285], [1.362, 2.436, 5.666], [10.212, 10.405, 12.173], [4.238, 1.129, 10.275], [9.0, 10.304, 5.332], [8.498, 6.445, 10.045], [5.268, 10.115, 8.434], [1.043, 3.939, 8.087], [8.203, 4.44, 5.548], [8.569, 9.13, 9.037], [6.16, 5.686, 11.046], [1.591, 1.241, 10.897], [0.664, 9.351, 9.784], [4.459, 1.349, 6.552], [1.995, 8.681, 12.094], [0.972, 0.906, 5.275], [6.31, 7.728, 9.555], [0.024, 10.211, 5.854], [4.1, 7.616, 10.979], [4.045, 9.175, 6.322], [4.591, 2.652, 10.823], [6.815, 3.069, 7.331], [0.403, 8.743, 5.332], [2.076, 5.134, 7.692], [9.358, 0.05, 8.543], [3.682, 5.298, 7.914], [0.218, 3.483, 5.139], [10.279, 6.094, 5.449], [7.656, 1.917, 5.212], [5.202, 6.692, 10.195], [2.53, 6.086, 12.372], [0.687, 3.44, 12.143], [3.168, 3.313, 11.233], [0.621, 7.326, 6.072], [4.19, 5.683, 9.396], [5.264, 3.381, 9.556], [5.623, 0.316, 9.854], [5.875, 10.01, 11.229], [2.228, 7.192, 5.862], [2.511, 7.338, 11.367], [4.264, 2.882, 6.023], [7.805, 0.562, 6.077], [8.265, 0.832, 7.622], [0.338, 0.165, 10.76], [6.802, 1.437, 9.602], [7.766, 3.987, 9.563], [6.435, 10.212, 6.073], [4.238, 3.925, 7.28], [2.518, 6.072, 14.016], [4.31, 6.599, 7.16], [1.47, 6.959, 10.146], [3.308, 7.849, 6.871], [1.616, 2.889, 10.978], [1.102, 8.002, 8.94], [9.771, 0.966, 9.789], [7.058, 3.302, 5.76], [7.896, 7.987, 10.027], [1.683, 7.382, 14.489], [5.545, 3.432, 5.144], [0.199, 7.421, 7.657], [8.172, 4.45, 12.06], [0.38, 9.918, 15.062], [8.105, 8.456, 11.566], [4.586, 3.434, 22.064], [0.704, 3.437, 23.539], [3.469, 6.631, 18.483], [6.738, 9.129, 13.004], [6.001, 5.189, 21.581], [3.472, 5.184, 21.776], [3.146, -0.067, 23.587], [7.245, 3.459, 19.2], [7.249, 1.683, 23.165], [0.517, 5.306, 19.342], [8.723, 5.184, 21.777], [7.25, 8.682, 23.165], [7.272, 0.079, 19.091], [9.42, 7.594, 15.527], [10.412, 3.393, 19.821], [8.395, 6.932, 23.588], [5.955, 3.437, 23.536], [5.999, 1.687, 21.579], [3.758, 3.4, 18.054], [2.001, 8.682, 23.166], [7.295, 6.874, 19.127], [2.36, 1.923, 18.357], [2.0, 5.183, 23.167], [4.587, 6.934, 22.066], [4.709, 8.719, 17.996], [7.831, -0.099, 14.026], [2.0, 1.683, 23.165], [0.704, -0.063, 23.538], [10.4, 8.639, 17.625], [9.838, 3.434, 22.065], [9.836, 6.936, 22.065], [0.704, 6.938, 23.541], [0.75, 1.688, 21.581], [10.308, 1.289, 17.439], [1.842, 7.146, 19.427], [8.637, 6.997, 17.36], [6.25, 5.16, 19.475], [3.473, 8.683, 21.777], [9.986, 5.548, 17.704], [0.559, 1.518, 19.273], [8.396, -0.067, 23.587], [7.181, 6.068, 16.417], [6.306, 8.787, 19.251], [4.762, 3.436, 19.935], [3.145, 6.931, 23.589], [3.472, 1.686, 21.776], [4.958, 9.267, 13.922], [8.722, 8.684, 21.776], [1.359, 8.523, 16.176], [3.146, 3.433, 23.59], [9.904, 6.988, 19.969], [9.836, -0.065, 22.063], [4.835, -0.077, 19.959], [6.268, 1.737, 19.508], [9.967, -0.07, 19.963], [4.585, -0.065, 22.064], [5.954, -0.062, 23.537], [0.751, 5.188, 21.582], [8.722, 1.685, 21.775], [5.954, 6.937, 23.54], [0.53, 8.703, 19.563], [0.751, 8.687, 21.581], [4.962, 1.621, 17.946], [7.324, 8.699, 17.292], [7.251, 5.183, 23.166], [6.001, 8.687, 21.582], [4.835, 6.904, 19.961], [3.017, 1.574, 13.841], [8.396, 3.433, 23.589], [3.6, 0.05, 18.307], [7.971, 2.212, 12.94], [8.1, 5.393, 14.43], [6.792, 3.33, 14.404], [2.604, 10.098, 16.556], [10.199, 5.818, 13.224], [8.801, 10.261, 16.447], [10.186, 8.331, 13.315], [1.957, 10.141, 19.338], [4.907, 5.194, 17.906], [1.583, 1.655, 15.68], [2.362, 4.82, 18.569], [4.045, 5.891, 14.513], [6.963, 7.431, 13.928], [1.764, 4.61, 14.272], [3.438, 3.124, 16.139], [4.463, 3.471, 14.141], [3.551, -0.101, 12.484], [5.498, 2.478, 12.126], [2.953, 7.338, 16.725], [5.356, 7.6, 15.746]]}, "notes_on_the_results": {"known_limit": "Where our DFT code holds a lanthanide's 4f shell in the core, it uses pslibrary's PAW files with an added f projector. That projector was set by agreement with VASP, so a repeat in VASP isn't wholly independent. "}, "run_times": ["melt and quench of 2 cells with the learned potential PET-MAD, 64 runs (164 atoms): 2,612 to 6,873 s each on 4 vCPUs (AMD EPYC, Intel Xeon).", "r²SCAN relaxation in our DFT code, 126 runs (164 atoms): 172 to 1,145 s each on 16 vCPUs (AMD EPYC, Intel Xeon).", "HSE06 single point in our DFT code, 4 runs (164 atoms): 485 to 807 s each on 16 vCPUs (AMD EPYC, Intel Xeon)."]}